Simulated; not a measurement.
{"material": "Mo₀.₅W₀.₅S₂ on GeSe", "family": "stacked monolayers of unlike semiconductors", "design": {"first": "GeSe", "second": "Mo0.5W0.5S2"}, "what": "The band offsets of one monolayer on another. The barrier for an electron is the second sheet's conduction edge less the first's, and for a hole the first's valence edge less the second's. Where a sheet's two faces are of different elements, the one named last faces the other sheet. A polar sheet's free structure may be given either way up. No sheet's stability was tested. Structures are Cartesian, in Å.", "method": "Each free sheet is relaxed in r²SCAN+rVV10 within its structure type, after a rough relaxation in PBEsol. Its band edges against the vacuum are HSE06's, with r²SCAN's shift by spin–orbit coupling. A slightly strained common cell, relaxed in r²SCAN+rVV10, adds the dipole that joining makes. It stands for a twisted or incommensurate stack, on which the spacing and binding depend. The sheets' mixing of states and screening of each other are left out, as are excitons, and an alloy is one ordered cell. All is in VASP, without spin polarisation.", "check_against_measurements": {"summary": "No barrier for electrons was scored against a measurement in this family. Five between dichalcogenides of Mo, W or Pt were missed by 0.07 eV on average (Baranowski 2017, Li 2021, Catanzaro 2023, Zhao 2024, Zhang 2025). The one that was found for another sheet, from MoS₂ into BN, is converted from two measurements for holes that disagree (Xing 2020, Huberich 2026), and the calculation is 1.3 eV under their mean. The barrier for holes failed its check, mostly through doubtful measurements that it missed by up to 2.8 eV, as from WSe₂ into SnS₂ (Zribi 2019). It was 0.4 to 0.5 eV too small into BN from three dichalcogenides (Ulstrup 2019, Sushko 2020, Magorrian 2022), and 0.4 too large from MoSe₂ into PbI₂ (Xiao 2020). From WS₂ into GaS it is 0.97 eV, against 0.58 for stoichiometric GaS and 0.92 for a sulphur-poor film (Lu 2021). The least change below is a guess from those misses. No binding energy was checked.", "properties": {"barrier for electrons": {"bar": "unchecked", "least_change_taken_as_resolved": "0.6 eV"}}, "failed": {"barrier for holes": "an error in a change of 1.12 eV, against a bar of 0.35 and 1.07 for predicting no change, mostly through three doubtful measurements among nine"}}, "first": {"name": "GeSe", "formula": "GeSe", "structure_type": "puckered, like black phosphorus", "edges_against_the_facing_vacuum_eV": {"r2SCAN": {"valence": -4.908, "conduction": -3.314}, "HSE06": {"valence": -5.065, "conduction": -3.193}, "HSE06_with_spin_orbit_shift": {"valence": -5.048, "conduction": -3.229}}, "edges_in_this_cell's_zone": ["0.55 Å⁻¹ from Γ", "0.65 Å⁻¹ from Γ"], "gap_eV": 1.819, "least_direct_gap_eV": 2.076, "vacuum_rise_from_far_to_facing_side_eV": -0.0, "before_relaxing": {"symbols": ["Ge", "Se", "Ge", "Se"], "cell": [[3.96, 0.0, 0.0], [0.0, 4.368, 0.0], [0.0, 0.0, 16.544]], "positions": [[0.0, 0.17472, 9.544], [1.98, 2.00928, 9.544], [1.98, 2.35872, 7.0], [0.0, -0.17472, 7.0]]}, "relaxed": {"symbols": ["Ge", "Se", "Ge", "Se"], "cell": [[3.786147, 0.0, 0.0], [0.0, 4.580577, 0.0], [0.0, 0.0, 16.58345]], "positions": [[0.0, 0.279277, 9.58345], [1.893074, 2.011011, 9.462981], [1.893074, 2.569566, 7.0], [0.0, 4.3013, 7.120468]]}}, "second": {"name": "Mo0.5W0.5S2", "formula": "MoWS4", "structure_type": "trigonal prisms, with the metals ordered in a 2×2 cell", "edges_against_the_facing_vacuum_eV": {"r2SCAN": {"valence": -6.015, "conduction": -4.175}, "HSE06": {"valence": -6.237, "conduction": -4.026}, "HSE06_with_spin_orbit_shift": {"valence": -6.098, "conduction": -4.047}}, "edges_in_this_cell's_zone": ["K", "K"], "gap_eV": 2.051, "least_direct_gap_eV": 2.051, "vacuum_rise_from_far_to_facing_side_eV": 0.0, "before_relaxing": {"symbols": ["S", "Mo", "S", "S", "Mo", "S", "S", "W", "S", "S", "W", "S"], "cell": [[6.3142, 0.0, 0.0], [-3.1571, 5.468258, 0.0], [0.0, 0.0, 17.153204]], "positions": [[-0.0, 1.822753, 7.0], [0.0, 0.0, 8.576602], [-0.0, 1.822753, 10.153204], [-1.57855, 4.556881, 7.0], [-1.57855, 2.734129, 8.576602], [-1.57855, 4.556881, 10.153204], [3.1571, 1.822753, 7.0], [3.1571, 0.0, 8.576602], [3.1571, 1.822753, 10.153204], [1.57855, 4.556881, 7.0], [1.57855, 2.734129, 8.576602], [1.57855, 4.556881, 10.153204]]}, "relaxed": {"symbols": ["S", "Mo", "S", "S", "Mo", "S", "S", "W", "S", "S", "W", "S"], "cell": [[6.349885, 0.000298, 0.0], [-3.174685, 5.498715, 0.0], [0.0, 0.0, 17.119215]], "positions": [[0.002468, 1.83433, 7.0], [0.004849, 0.0028, 8.559608], [0.002468, 1.83433, 10.119215], [-1.584874, 4.583688, 7.0], [-1.582493, 2.752157, 8.559608], [-1.584874, 4.583688, 10.119215], [3.172849, 1.831845, 7.001734], [-0.004997, 5.49583, 8.559608], [3.172849, 1.831845, 10.117481], [1.585507, 4.581203, 7.001734], [1.582345, 2.746472, 8.559608], [1.585507, 4.581203, 10.117481]]}}, "alignment": "type II, with electrons in Mo₀.₅W₀.₅S₂ and holes in GeSe, 1.05 eV apart", "barriers_from_first_into_second_eV": {"electron": -0.771, "hole": 1.002}, "stack": {"principal_strains": [[0.02, -0.0157], [0.0165, -0.0189]], "spacing_A": 3.299, "rigid_binding_meV_per_A2": 19.49, "rise_of_second_sheet_by_the_dipole_eV": 0.048, "before_relaxing": {"symbols": ["Ge", "Se", "Ge", "Se", "Ge", "Se", "Ge", "Se", "Ge", "Se", "Ge", "Se", "Ge", "Se", "Ge", "Se", "Ge", "Se", "Ge", "Se", "Ge", "Se", "Ge", "Se", "Ge", "Se", "Ge", "Se", "Ge", "Se", "Ge", "Se", "Ge", "Se", "Ge", "Se", "Ge", "Se", "Ge", "Se", "Ge", "Se", "Ge", "Se", "Ge", "Se", "Ge", "Se", "S", "Mo", "S", "S", "Mo", "S", "S", "W", "S", "S", "W", "S", "S", "Mo", "S", "S", "Mo", "S", "S", "W", "S", "S", "W", "S", "S", "Mo", "S", "S", "Mo", "S", "S", "W", "S", "S", "W", "S", "S", "Mo", "S", "S", "Mo", "S", "S", "W", "S", "S", "W", "S", "S", "Mo", "S", "S", "Mo", "S", "S", "W", "S", "S", "W", "S", "S", "Mo", "S", "S", "Mo", "S", "S", "W", "S", "S", "W", "S"], "cell": [[11.179979, 0.0, 0.0], [-0.0, 18.688732, 0.0], [0.0, 0.0, 23.464665]], "positions": [[-0.0, 0.284862, 9.58345], [1.86333, 2.051229, 9.462981], [1.86333, 2.620954, 7.0], [-0.0, 4.387321, 7.120468], [-0.0, 4.957045, 9.58345], [1.86333, 6.723412, 9.462981], [1.86333, 7.293137, 7.0], [-0.0, 9.059504, 7.120468], [-0.0, 9.629228, 9.58345], [1.86333, 11.395595, 9.462981], [1.86333, 11.96532, 7.0], [-0.0, 13.731687, 7.120468], [-0.0, 14.301411, 9.58345], [1.86333, 16.067778, 9.462981], [1.86333, 16.637503, 7.0], [-0.0, 18.40387, 7.120468], [3.72666, 0.284862, 9.58345], [5.58999, 2.051229, 9.462981], [5.58999, 2.620954, 7.0], [3.72666, 4.387321, 7.120468], [3.72666, 4.957045, 9.58345], [5.58999, 6.723412, 9.462981], [5.58999, 7.293137, 7.0], [3.72666, 9.059504, 7.120468], [3.72666, 9.629228, 9.58345], [5.58999, 11.395595, 9.462981], [5.58999, 11.96532, 7.0], [3.72666, 13.731687, 7.120468], [3.72666, 14.301411, 9.58345], [5.58999, 16.067778, 9.462981], [5.58999, 16.637503, 7.0], [3.726659, 18.40387, 7.120468], [7.453319, 0.284862, 9.58345], [9.316649, 2.051229, 9.462981], [9.316649, 2.620954, 7.0], [7.453319, 4.387321, 7.120468], [7.453319, 4.957045, 9.58345], [9.316649, 6.723412, 9.462981], [9.316649, 7.293137, 7.0], [7.453319, 9.059504, 7.120468], [7.453319, 9.629228, 9.58345], [9.316649, 11.395595, 9.462981], [9.316649, 11.96532, 7.0], [7.453319, 13.731687, 7.120468], [7.453319, 14.301411, 9.58345], [9.316649, 16.067778, 9.462981], [9.316649, 16.637503, 7.0], [7.453319, 18.40387, 7.120468], [1.244461, 1.727394, 16.464665], [0.315692, 0.17, 14.905057], [1.244461, 1.727394, 13.34545], [1.244462, 4.842183, 16.464665], [0.315692, 3.284788, 14.905057], [1.244462, 4.842183, 13.34545], [4.034101, 0.17, 16.462931], [3.098827, 4.842183, 14.905057], [4.034101, 0.17, 13.347184], [4.034102, 3.284788, 16.462931], [3.098826, 1.727394, 14.905057], [4.034102, 3.284788, 13.347184], [1.244461, 7.956972, 16.464665], [0.315692, 6.399578, 14.905057], [1.244461, 7.956972, 13.34545], [1.244462, 11.07176, 16.464665], [0.315692, 9.514366, 14.905057], [1.244462, 11.07176, 13.34545], [4.034101, 6.399577, 16.462931], [3.098827, 11.07176, 14.905057], [4.034101, 6.399577, 13.347184], [4.034102, 9.514366, 16.462931], [3.098826, 7.956971, 14.905057], [4.034102, 9.514366, 13.347184], [1.244461, 14.186549, 16.464665], [0.315692, 12.629155, 14.905057], [1.244461, 14.186549, 13.34545], [1.244462, 17.301338, 16.464665], [0.315692, 15.743943, 14.905057], [1.244462, 17.301338, 13.34545], [4.034101, 12.629154, 16.462931], [3.098827, 17.301337, 14.905057], [4.034101, 12.629154, 13.347184], [4.034102, 15.743943, 16.462931], [3.098826, 14.186548, 14.905057], [4.034102, 15.743943, 13.347184], [6.83445, 4.842183, 16.464665], [5.905681, 3.284789, 14.905057], [6.83445, 4.842183, 13.34545], [6.834451, 7.956972, 16.464665], [5.905681, 6.399577, 14.905057], [6.834451, 7.956972, 13.34545], [9.624091, 3.284788, 16.462931], [8.688816, 7.956971, 14.905057], [9.624091, 3.284788, 13.347184], [9.624091, 6.399577, 16.462931], [8.688816, 4.842183, 14.905057], [9.624091, 6.399577, 13.347184], [6.83445, 11.07176, 16.464665], [5.905681, 9.514366, 14.905057], [6.83445, 11.07176, 13.34545], [6.834451, 14.186549, 16.464665], [5.905681, 12.629154, 14.905057], [6.834451, 14.186549, 13.34545], [9.624091, 9.514366, 16.462931], [8.688816, 14.186549, 14.905057], [9.624091, 9.514366, 13.347184], [9.624091, 12.629154, 16.462931], [8.688816, 11.07176, 14.905057], [9.624091, 12.629154, 13.347184], [6.83445, 17.301337, 16.464665], [5.905681, 15.743944, 14.905057], [6.83445, 17.301337, 13.34545], [6.834451, 1.727394, 16.464665], [5.905681, 0.17, 14.905057], [6.834451, 1.727394, 13.34545], [9.624091, 15.743943, 16.462931], [8.688816, 1.727394, 14.905057], [9.624091, 15.743943, 13.347184], [9.624091, 0.17, 16.462931], [8.688816, 17.301337, 14.905057], [9.624091, 0.17, 13.347184]]}, "relaxed": {"symbols": ["Ge", "Se", "Ge", "Se", "Ge", "Se", "Ge", "Se", "Ge", "Se", "Ge", "Se", "Ge", "Se", "Ge", "Se", "Ge", "Se", "Ge", "Se", "Ge", "Se", "Ge", "Se", "Ge", "Se", "Ge", "Se", "Ge", "Se", "Ge", "Se", "Ge", "Se", "Ge", "Se", "Ge", "Se", "Ge", "Se", "Ge", "Se", "Ge", "Se", "Ge", "Se", "Ge", "Se", "S", "Mo", "S", "S", "Mo", "S", "S", "W", "S", "S", "W", "S", "S", "Mo", "S", "S", "Mo", "S", "S", "W", "S", "S", "W", "S", "S", "Mo", "S", "S", "Mo", "S", "S", "W", "S", "S", "W", "S", "S", "Mo", "S", "S", "Mo", "S", "S", "W", "S", "S", "W", "S", "S", "Mo", "S", "S", "Mo", "S", "S", "W", "S", "S", "W", "S", "S", "Mo", "S", "S", "Mo", "S", "S", "W", "S", "S", "W", "S"], "cell": [[11.179979, 0.0, 0.0], [0.0, 18.688732, 0.0], [0.0, 0.0, 23.012458]], "positions": [[0.003636, 0.293235, 9.594589], [1.868182, 2.050952, 9.45753], [1.866011, 2.634637, 7.001169], [-0.000884, 4.374387, 7.12772], [-0.00356, 4.964749, 9.591422], [1.863932, 6.71071, 9.47064], [1.864288, 7.308208, 7.003455], [0.002163, 9.047034, 7.131812], [0.003642, 9.637581, 9.594585], [1.868188, 11.395309, 9.457532], [1.866011, 11.979012, 7.00117], [-0.000886, 13.718752, 7.127725], [-0.003568, 14.309137, 9.591425], [1.863934, 16.055086, 9.47064], [1.864285, 16.65252, 7.003484], [0.002164, 18.391407, 7.131819], [3.722945, 0.288537, 9.580297], [5.587443, 2.042807, 9.470323], [5.589194, 2.635001, 7.003066], [3.72869, 4.374465, 7.127421], [3.726614, 4.965795, 9.59509], [5.593384, 6.712481, 9.473864], [5.591473, 7.308008, 7.003596], [3.728382, 9.042897, 7.113949], [3.722954, 9.632889, 9.580304], [5.587442, 11.387168, 9.470324], [5.589194, 11.979338, 7.003068], [3.728694, 13.718825, 7.127424], [3.726614, 14.310164, 9.595092], [5.593385, 16.056849, 9.473872], [5.591472, 16.652372, 7.003591], [3.728373, 18.387327, 7.11396], [7.454723, 0.29463, 9.595991], [9.316129, 2.037908, 9.468755], [9.317007, 2.635954, 7.002765], [7.454098, 4.371414, 7.117368], [7.460035, 4.962243, 9.583664], [9.314707, 6.7259, 9.45274], [9.316555, 7.306042, 7.0], [7.451675, 9.046351, 7.129444], [7.454718, 9.638984, 9.595968], [9.316127, 11.38227, 9.468756], [9.317001, 11.980311, 7.002769], [7.454096, 13.71577, 7.117366], [7.460042, 14.306612, 9.583659], [9.314704, 16.070279, 9.452739], [9.316557, 16.65041, 7.0], [7.451683, 18.390729, 7.129444], [1.245128, 1.728806, 16.012458], [0.308194, 0.168429, 14.452912], [1.24303, 1.723221, 12.893888], [1.248069, 4.842688, 16.009965], [0.309528, 3.286111, 14.449463], [1.252204, 4.840594, 12.885949], [4.035504, 0.16917, 16.008865], [3.092767, 4.841362, 14.449054], [4.040577, 0.172268, 12.897898], [4.035857, 3.285307, 16.008942], [3.090054, 1.728058, 14.451331], [4.03656, 3.283252, 12.886645], [1.246637, 7.955143, 16.011487], [0.312946, 6.399361, 14.448422], [1.2465, 7.961388, 12.885056], [1.245127, 11.073173, 16.012458], [0.308194, 9.512795, 14.45291], [1.24303, 11.067589, 12.893888], [4.036357, 6.399551, 16.008089], [3.090054, 11.072423, 14.451331], [4.033807, 6.399588, 12.88801], [4.035504, 9.513535, 16.008864], [3.089081, 7.957151, 14.448776], [4.040577, 9.516634, 12.897899], [1.248068, 14.187053, 16.009966], [0.309529, 12.630478, 14.449463], [1.252203, 14.18496, 12.885949], [1.246637, 17.29951, 16.011489], [0.312947, 15.743728, 14.448423], [1.2465, 17.305755, 12.885056], [4.035857, 12.629673, 16.008942], [3.089081, 17.301516, 14.448777], [4.036559, 12.627618, 12.886645], [4.036357, 15.743917, 16.008087], [3.092768, 14.185729, 14.449055], [4.033807, 15.743954, 12.888013], [6.835736, 4.842537, 16.011031], [5.898835, 3.283523, 14.449043], [6.832571, 4.84458, 12.892873], [6.836726, 7.955929, 16.010722], [5.898419, 6.401165, 14.449969], [6.839173, 7.954613, 12.88308], [9.625651, 3.285776, 16.009086], [8.68009, 7.95639, 14.448494], [9.628202, 3.289427, 12.888494], [9.627831, 6.399076, 16.00906], [8.680481, 4.841789, 14.451549], [9.628257, 6.396381, 12.89771], [6.836581, 11.072644, 16.010365], [5.903786, 9.513924, 14.449199], [6.843442, 11.071489, 12.886472], [6.835738, 14.186903, 16.01103], [5.898829, 12.627891, 14.449038], [6.832572, 14.188947, 12.892873], [9.623752, 9.513305, 16.008542], [8.680481, 14.186154, 14.451549], [9.627689, 9.513401, 12.886121], [9.625652, 12.630141, 16.009085], [8.682618, 11.072337, 14.44862], [9.628203, 12.633794, 12.888494], [6.836726, 17.300295, 16.010723], [5.898419, 15.745531, 14.449969], [6.839173, 17.298979, 12.88308], [6.83658, 1.728279, 16.010367], [5.903793, 0.169557, 14.449201], [6.843442, 1.727123, 12.886473], [9.62783, 15.743441, 16.009061], [8.682619, 1.72797, 14.448621], [9.628257, 15.740748, 12.89771], [9.623752, 0.168939, 16.008541], [8.68009, 17.300757, 14.448495], [9.627689, 0.169034, 12.886124]]}}, "run_times": ["r²SCAN+rVV10 relaxation of a free sheet in VASP, on 8×8 k-points (4 atoms): 1,366 s on 16 vCPUs (AMD EPYC).", "r²SCAN and HSE06 bands of a free sheet in VASP, on 12×10 k-points (4 atoms): 320 s on 16 vCPUs (AMD EPYC).", "r²SCAN bands of a free sheet with spin–orbit coupling in VASP, on 36×30 k-points (4 atoms): 1,749 s on 16 vCPUs (AMD EPYC).", "r²SCAN+rVV10 relaxation of a free sheet in VASP, on 5×5 k-points (12 atoms): 887 s on 16 vCPUs (AMD EPYC).", "r²SCAN and HSE06 bands of a free sheet in VASP, on 6×6 k-points (12 atoms): 373 s on 60 vCPUs (Intel Xeon).", "r²SCAN bands of a free sheet with spin–orbit coupling in VASP, on 6×6 k-points (12 atoms): 262 s on 60 vCPUs (Intel Xeon).", "r²SCAN+rVV10 search for the stack's spacing in VASP, on 2×2 k-points (120 atoms): 7,646 s on 60 vCPUs (AMD EPYC).", "r²SCAN+rVV10 relaxation of the stack in VASP, on 2×2 k-points (120 atoms): 3,062 s on 60 vCPUs (AMD EPYC).", "r²SCAN+rVV10 energy and dipole of the stack in VASP, on 2×2 k-points (120 atoms): 1,437 s on 60 vCPUs (Intel Xeon).", "r²SCAN+rVV10 energy and dipole of the stack's lower sheet in VASP, on 2×2 k-points (48 atoms): 677 s on 60 vCPUs (AMD EPYC).", "r²SCAN+rVV10 energy and dipole of the stack's upper sheet in VASP, on 2×2 k-points (72 atoms): 798 s on 60 vCPUs (Intel Xeon)."]}